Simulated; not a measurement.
{"what": "The passage of one Nb atom through graphene with a single C vacancy whose 3 rim atoms are replaced by N.", "series": ["Metals through graphene with a single C vacancy whose 3 rim atoms are replaced by N (the metal changes)", "Nb through openings in graphene (the opening changes)"], "method": "Plane-wave PAW DFT in our DFT code, with a smooth cutoff about 510 eV, Gaussian smearing of 0.05 eV, a dipole correction and a search for lower electronic states at each minimum and top. Structures, and every value that names no other method, are from r²SCAN+rVV10 on a shifted 2×2 k-mesh, at its own lattice constant. The values of HSE06+rVV10, rev-vdW-DF2, RPBE are single points at those structures, and not their own minima or saddles. HSE06's rVV10 has our DFT code's own fitted damping. RPBE has no dispersion. Each value under energies includes the change that r²SCAN+rVV10 gave on a shifted 4×4 k-mesh. The periodic cell is neutral, with one guest, and the sheet free-standing, with no substrate, metal film or field. Energies are static, with no zero-point or thermal terms, and with collinear spin and no spin–orbit coupling.", "search": "The learned potential PET-MAD-S 1.6 proposed the structures: it dropped the atom on up to ten spots of each face (or of one, where they're alike) and put it at 16 random places in the sheet, all within 2.3 Å of the defect's middle, and relaxed 15 ways through, of which 1 had its minima relaxed in DFT. The minima and tops given here were then relaxed in r²SCAN+rVV10, with every atom free and the cell fixed, the tops by a climbing elastic band. The atom was also dropped into the widest channel in r²SCAN+rVV10 itself. The path is the lowest over all those hops, which may be joined through copies by symmetry. Hops that looked far lower than the highest weren't climbed. No path was tried on which the atom stays behind in place of one of the sheet's, so a lower route may exist.", "lab_check": "The barriers are unchecked, as we found no measured one for a metal's passage through a known opening. Against related measurements, mostly on supported sheets or bulk crystals, r²SCAN+rVV10 missed two of our marks. Taking a top under the free atom's energy plus 0.3 eV as passable, it gave 4 of 5 reported outcomes (3 of them inferred with DFT's help), but not the only one that was blocked, Au at bilayer silica. For K on graphene it gave a binding 46% (0.46 eV) stronger, and a height just over 7% lower, than those on graphite, against marks of 25% and 7%. It met our marks on 6 bond lengths in graphene's holes (1.2% off on average; 4 are EXAFS fits of N-doped carbon powders) and on adatoms' sites and magnetism (5 of 6 right, but not Co's site).", "known_errors": "The search can miss a lower path or minimum. A second one, with other random starts and twice the effort, moved 5 of 58 random cases' barriers by over 0.1 eV: one down by 0.4 eV (53%), and four up by 8 to 14%. Another learned potential led DFT to a barrier over 0.1 eV lower in 2 of 27 (by 4 to 5%), and to such a deeper minimum in 1 of 28 (by 7% of its binding). Cells about twice as large moved 10 barriers by 0.05 eV on average (1.5% of their mean, but 45% of the smallest), and their binding energies by up to 7%, though the cases that depend most on the k-mesh weren't among them. In 4 cases VASP, on the same structures, differed by up to 0.02 eV in the barrier (at most 8%) and up to 0.13 eV in the binding energy (29% of that one).", "definitions": "A minimum counts if the guest has pulled none of the sheet's atoms from its place and lies within 3.1 Å of the defect's axis, or else only where no other was found. A landing is the lowest such one that an atom dropped from that side relaxed into, which can lie within the sheet, or at which the proposed paths stopped at over 0.5 Å from the middle on that side, if the way from there has the same top. A barrier is the path's top over that landing, so it leaves out the energy to get away again afterwards. The binding energy is the free atom's and the empty sheet's, less that of the deepest minimum that counts, which needn't lie on the path. A height is over the sheet's middle plane, as that lies about the atom. The solid metal is bcc Nb.", "doubts": ["Some of these results are doubtful; see the notes after them."], "empty_sheet": {"cell": "N3C68", "unstrained_lattice_constant_A": 2.455, "faces_are_alike": true, "widest_straight_channel_radius_to_the_nuclei_A": 1.5, "buckling_A": 0.37, "cell_moment_muB": {"r²SCAN+rVV10": 1.0, "HSE06+rVV10": 1.0, "rev-vdW-DF2": 0.68, "RPBE": 0.87}, "work_function_of_the_upper_face_eV": 4.62, "about": "This is the lowest form that was found from starts near the plain cut. One whose atoms have hopped to other sites could be lower.", "largest_move_as_the_opening_relaxed_A": 0.21}, "free_atom_moment_muB": {"r²SCAN+rVV10": 5.0, "HSE06+rVV10": 5.0, "rev-vdW-DF2": 5.0, "RPBE": 5.0}, "outcome": "In r²SCAN+rVV10 the opening holds the atom 4.7 eV more tightly than the perfect sheet does, so getting away costs more than passing. In its deepest minimum the guest has opened a bond of the sheet, and pushed one N 2.3 Å from its site. That minimum still counts, as each atom keeps at least half of its bonds.", "energies": {"binding_energy_eV": {"r²SCAN+rVV10": 5.96, "HSE06+rVV10": 5.81, "rev-vdW-DF2": 6.57, "RPBE": 5.58}, "top_over_the_free_atom_eV": {"r²SCAN+rVV10": -3.35, "HSE06+rVV10": -3.15, "rev-vdW-DF2": -4.04, "RPBE": -2.96}, "deepest_minimum_over_the_solid_metal_eV": {"r²SCAN+rVV10": 0.81}, "top_over_the_solid_metal_eV": {"r²SCAN+rVV10": 3.42}, "deepest_minimum_over_an_adatom_on_the_perfect_sheet_eV": {"r²SCAN+rVV10": -4.71, "HSE06+rVV10": -4.61, "rev-vdW-DF2": -5.1, "RPBE": -4.85}, "top_over_an_adatom_on_the_perfect_sheet_eV": {"r²SCAN+rVV10": -2.1, "HSE06+rVV10": -1.95, "rev-vdW-DF2": -2.57, "RPBE": -2.23}}, "landing_from_above": {"nearest_neighbours_A": {"N": [1.83, 2.17, 2.17], "C": [2.04, 2.26]}, "guest_hirshfeld_moment_muB": 0.0, "guest_bader_charge_e": 1.94, "sheet_bonds_opened": ["C–N from 1.34 to 2.86 Å"], "largest_move_of_a_sheet_atom_A": 2.32, "cell_moment_muB": {"r²SCAN+rVV10": 0.0, "HSE06+rVV10": 0.0, "rev-vdW-DF2": 0.0, "RPBE": 0.0}, "work_function_of_the_upper_face_eV": 4.29}, "top_of_the_path": {"height_A": -1.0, "nearest_neighbours_A": {"N": [1.88, 1.98, 2.07], "C": [2.33, 2.44, 2.6]}, "guest_hirshfeld_moment_muB": 1.12, "guest_bader_charge_e": 1.7, "largest_move_of_a_sheet_atom_A": 1.25, "cell_moment_muB": {"r²SCAN+rVV10": 0.05, "HSE06+rVV10": 0.0, "rev-vdW-DF2": 0.02, "RPBE": 0.08}, "work_function_of_the_upper_face_eV": 4.07, "energy_of_bending_the_sheet_alone_eV": 3.59}, "path": {"about": "From above to below, in r²SCAN+rVV10, without the finer mesh. Energies count from the landing from above, and the images' include the smearing's entropy.", "steps": [{"minimum_eV": 0.0, "height_A": 0.75, "nearest_neighbours_A": {"N": [1.83, 2.17, 2.17], "C": [2.04, 2.26]}}, {"hop": "a copy of another by symmetry", "top_eV": 1.64, "images_height_A": [0.75, -0.04, -0.73, -0.99, -1.25, -1.37, -1.48], "images_eV": [0.0, 1.64, 1.11, 1.54, 0.57, 0.47, 0.26], "images_cell_moment_muB": [0.0, 0.0, 0.0, 0.0, 2.0, 3.0, 2.0], "its_dips_relaxed": [{"minimum_eV": 1.11, "height_A": -0.74, "nearest_neighbours_A": {"N": [1.86, 2.03, 2.21], "C": [2.09, 2.11, 2.36, 2.41]}}]}, {"minimum_eV": 0.27, "height_A": -1.48, "nearest_neighbours_A": {"N": [2.02, 2.02, 2.02]}}, {"hop": "climbed", "top_eV": 2.63, "images_height_A": [-1.48, -1.44, -1.33, -1.0, -0.75], "images_eV": [0.26, 0.37, 0.59, 2.63, 0.0], "images_cell_moment_muB": [2.0, 2.7, 3.0, 0.1, 0.0]}, {"minimum_eV": 0.0, "height_A": -0.75, "nearest_neighbours_A": {"N": [1.83, 2.17, 2.17], "C": [2.04, 2.26]}}], "crosses_this_far_from_the_axis_A": 0.8}, "structures": {"about": "Cartesian positions in Å, from r²SCAN+rVV10, of the guest and of 24 of the sheet's atoms about its way.", "cell": [[14.728, 0.0, 0.0], [-7.364, 12.755, 0.0], [0.0, 0.0, 14.0]], "empty": ["N 1.30 -0.75 -0.04", "C -1.17 2.14 -0.05", "N -0.01 1.50 -0.17", "C -1.22 3.56 -0.01", "C 1.27 -2.08 0.02", "C 2.47 -2.84 0.02", "C 2.44 -0.06 -0.05", "C 3.70 -0.72 -0.03", "C 1.16 2.13 -0.10", "C 2.41 1.39 -0.09", "C 0.00 4.27 -0.02", "C 1.22 3.56 -0.03", "C 3.70 -2.13 0.00", "C 3.64 2.10 -0.06", "C -3.69 -0.72 0.01", "C -3.69 -2.13 0.02", "C -2.47 -2.83 0.03", "C -2.44 -0.05 0.07", "N -1.30 -0.74 0.20", "C -3.65 2.10 0.01", "C -2.41 1.39 0.01", "C 0.00 -4.20 0.05", "C -1.26 -2.08 0.10", "C 0.00 -2.78 0.07"], "landing_from_above": ["Nb 0.30 0.64 1.04", "N 1.34 -0.75 -0.26", "C -1.36 2.16 0.83", "N -0.72 1.80 2.02", "C -1.24 3.54 0.36", "C 1.28 -2.10 -0.16", "C 2.49 -2.84 -0.19", "C 2.52 -0.06 -0.24", "C 3.74 -0.74 -0.25", "C 1.27 2.09 -0.01", "C 2.49 1.39 -0.17", "C 0.00 4.21 0.20", "C 1.24 3.50 0.05", "C 3.72 -2.15 -0.23", "C 3.72 2.11 -0.18", "C -3.70 -0.71 0.12", "C -3.68 -2.13 0.07", "C -2.44 -2.81 0.08", "C -2.50 -0.01 0.32", "N -1.29 -0.68 0.38", "C -3.71 2.11 0.17", "C -2.53 1.40 0.42", "C 0.01 -4.20 -0.05", "C -1.23 -2.05 0.15", "C 0.01 -2.76 -0.01"], "top_of_the_path": ["Nb -0.24 -0.48 -1.14", "N 1.63 -0.67 -1.24", "C -1.20 2.13 -0.17", "N -0.01 1.48 -0.53", "C -1.23 3.53 -0.10", "C 1.19 -2.12 -0.30", "C 2.43 -2.81 -0.24", "C 2.59 0.03 -0.62", "C 3.76 -0.69 -0.32", "C 1.21 2.13 -0.35", "C 2.46 1.42 -0.36", "C 0.00 4.25 -0.12", "C 1.22 3.53 -0.16", "C 3.69 -2.11 -0.27", "C 3.68 2.13 -0.13", "C -3.70 -0.72 0.30", "C -3.72 -2.15 0.34", "C -2.50 -2.87 0.29", "C -2.48 -0.03 0.30", "N -1.31 -0.76 0.50", "C -3.66 2.11 0.08", "C -2.41 1.39 0.06", "C -0.02 -4.24 0.03", "C -1.29 -2.15 0.29", "C -0.03 -2.80 0.01"]}, "notes_on_the_results": {"doubts": ["The program couldn't confirm that the top is a first-order saddle."]}, "run_times": ["relaxation with r²SCAN+rVV10 in our DFT code (2 atoms): 4 s on 8 vCPUs (AMD EPYC).", "starting structures, relaxed by the learned potential PET-MAD-S 1.6 (71 atoms): 63 s on 4 vCPUs (AMD EPYC).", "r²SCAN+rVV10 relaxations in our DFT code, with searches for lower electronic states, 11 runs (71 to 72 atoms): 146 to 704 s each on 16 vCPUs (AMD EPYC).", "a search for resting places and paths, by the learned potential PET-MAD-S 1.6 (72 atoms): 1,345 s on 8 vCPUs (AMD EPYC).", "r²SCAN+rVV10 climbing elastic band in our DFT code, with a search for lower electronic states at its top, 2 runs (72 atoms): 1,270 to 1,857 s each on 16 vCPUs (AMD EPYC).", "single points in our DFT code, with searches for lower electronic states, by r²SCAN+rVV10, rev-vdW-DF2, RPBE, 4 runs (1 to 72 atoms): 135 to 414 s each on 16 vCPUs (AMD EPYC).", "HSE06+rVV10 single point in our DFT code, started from r²SCAN+rVV10's, with searches for lower electronic states, 4 runs (1 to 72 atoms): 27 to 43 s each on one H200.", "single points in our DFT code, with searches for lower electronic states, by r²SCAN+rVV10 (71 atoms): 120 s on 16 vCPUs (AMD EPYC).", "r²SCAN+rVV10 relaxation of the solid metal in our DFT code (1 atoms): 13 s on 8 vCPUs (AMD EPYC)."]}